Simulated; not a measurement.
{"material": "amorphous SiO₂/largely crystalline HfO₂ with an oxide layer of 50% Al and 50% Dy, at 3.6×10¹⁴ cations/cm²", "family": "thinner and thicker dipole layers between amorphous silica and largely crystalline hafnia", "design": {"dopant": "Al", "codopant": "Dy", "share": 50, "cations": 4}, "added_cations_1e14_per_cm2": {"Al": 1.81, "Dy": 1.81}, "method": "Learned potentials made this structure. NEP89 quenched the two films, and PET-MAD relaxed them, and then, with every mass set to 25 u, melted the middle of the stack at 5000 K, held it at 3200 K for 4.5 ps, cooled it to 1400 K in 9 ps and then to 100 K, and relaxed it. r²SCAN in our DFT code at 500 eV (PAW, Γ point, dipole correction) then relaxed it for up to 12 steps, towards 0.12 eV/Å. Atoms tagged 0 stayed where the potentials put them, and those tagged 2 moved as one body. The undoped stacks' and crystalline oxides' values were calculated beforehand in our DFT code, with the same PAW files. A threshold shift is the vacuum step of a blank, which is the same stack with a layer of HfO₂, less this stack's. The learned potential is poor for open 4f shells, so it melted Y in place of Dy, and only the DFT relaxation tells the two apart. There Dy is trivalent, with its 4f electrons held in the core, so their levels are left out of the gap. The blank's layer has as many cations as this one. What HSE06 adds to the blank is taken from a blank with eight. No cell was tested for whether bonds still join the silica to the hafnia.", "check_against_measurements": "At this dose the method failed its check. With La, Al and Y, mean shifts from the blank were 0.165 V off, where predicting no shift gives 0.166, though the three came out in the measured order. From the stack with no layer, which wasn't the check's zero, they were 0.05 V off. The measured values were interpolated or scaled from other doses, and the other elements and quantities are unchecked at this one. Measured with Al alone, in other stacks: +40 mV for each 10¹⁴/cm² (Suarez-Segovia et al., IEEE Electron Device Letters), and +0.12 V for 0.56 nm of its oxide (Zheng et al., IEEE Transactions on Electron Devices, 2022). Measured with Dy alone, in other stacks: about −0.25 V from a 1 nm cap, of which an unknown share reached the interface (Van Elshocht et al., Journal of Vacuum Science and Technology B 27, 209, 2009).", "limits": "There is no silicon channel, gate metal or fixed charge, and the layer was put at the interface by hand. The potentials have no explicit long-range electrostatics. PET-MAD's energies favour large dipoles more than r²SCAN's do, so it probably exaggerates differences between layers. The slab's free faces can set its gap. The melt's height is fixed by an assumed volume for each oxide, which the added thickness mostly repeats.", "note": "This is one small glass. Its step scatters from glass to glass by 0.6 to 1.2 V, depending on the layer, so only the mean of many is a prediction. A state's shares are as our DFT code divides it among the atoms, and another division would give other shares.", "caution": "Some of these results are doubtful; see the notes after them.", "zero_of_the_shifts": "The blank only adds HfO₂ to HfO₂, which should shift nothing, yet its vacuum step lies 0.21 ± 0.05 V from that of the stack with no layer, for an unknown cause. So the zero of these shifts is unsure by about that much, and those from the blank were mostly more negative than the measured ones. This layer's mean shift is negative from the blank and positive from the stack with no layer, so the calculation doesn't show which way it moves a threshold.", "threshold_shift_of_all_cells_V": {"mean": -0.112, "standard_error": 0.088, "cells": 124, "mean_from_the_stack_with_no_layer": 0.103}, "r2SCAN": {"vacuum_step_hafnia_less_silica_eV": -1.062, "slab_gap_eV": 4.542, "highest_filled_state_shares": {"O": 0.96, "Si": 0.01, "Hf": 0.02, "Dy": 0.0, "Al": 0.01}, "lowest_empty_state_shares": {"O": 0.4, "Si": 0.0, "Hf": 0.6, "Dy": 0.0, "Al": 0.0}, "threshold_shift_V": -0.189, "largest_force_left_eV_per_angstrom": 0.091, "dopants": {"Al": {"effective_coordination_number": 4.4, "oxygen_bond_angstrom": 1.812, "share_of_its_oxygens_on_Si": 0.22, "share_of_its_oxygens_on_Hf": 0.78}, "Dy": {"effective_coordination_number": 4.47, "oxygen_bond_angstrom": 2.229, "share_of_its_oxygens_on_Si": 0.25, "share_of_its_oxygens_on_Hf": 0.88}}, "Si_O_Si_bridges": 45, "oxygens_on_one_Si": 6, "O_O_bonds": 0}, "structure_from_the_learned_potentials": {"cell_angstrom": [10.5, 10.5, 28.0], "elements": "O O Si O O O O O O Si Si Si Si O O Si O Si O O O Si Si O O Si O O Si O O O O Si O Si Si O O Si O O O O O O O O Si O O O Si O O O O Si Si Si Si O Si Si O O O O O Si O O Hf O O Hf O Hf Hf O O O Hf Hf O O Hf O Hf O Hf O O O Hf O Hf O O O O O Hf O O O O O O O O O O O O O O O O Hf O O Hf Hf O O O Hf O O Hf Hf O O O Hf O O Hf Hf O Hf Hf Hf O Dy Dy O O Al O O O Al", "tags": "1100100101001000111011101110101010011110011010010110010101100001001110102121212121212111222222121111122122221112111121111112112222112222122121221111111111", "positions_angstrom": [[9.464, 2.113, 10.057], [4.252, 8.357, 10.04], [0.344, 5.976, 6.372], [9.718, 9.804, 5.56], [3.984, 2.064, 10.193], [4.152, 6.838, 8.059], [7.251, 0.693, 5.445], [9.663, 4.51, 11.078], [0.529, 8.757, 7.679], [6.703, 9.722, 11.634], [0.458, 9.596, 9.051], [3.5, 6.407, 6.632], [3.058, 5.01, 11.574], [6.832, 5.11, 6.922], [0.654, 3.058, 8.104], [5.507, 4.121, 6.79], [6.793, 10.18, 10.018], [9.572, 8.719, 11.476], [8.032, 5.691, 9.337], [6.113, 8.684, 8.065], [1.457, 2.471, 10.475], [4.554, 3.55, 9.772], [8.639, 5.749, 10.869], [4.323, 5.068, 6.175], [0.497, 9.229, 12.297], [1.994, 9.597, 11.594], [1.723, 5.666, 12.17], [5.189, 3.599, 8.298], [0.409, 2.083, 9.351], [5.562, 2.706, 5.918], [3.323, 4.629, 9.993], [8.28, 10.356, 7.648], [6.003, 0.164, 12.725], [6.818, 10.139, 8.331], [4.544, 0.043, 5.528], [2.781, 2.125, 11.302], [6.976, 3.344, 14.898], [9.418, 7.11, 11.334], [9.681, 9.251, 9.951], [5.759, 1.071, 6.082], [3.595, 9.379, 7.679], [4.189, 6.215, 11.839], [5.613, 3.942, 10.914], [9.48, 6.137, 7.302], [8.54, 3.498, 14.626], [8.721, 3.647, 7.652], [3.735, 7.748, 5.67], [1.752, 9.32, 10.029], [0.486, 8.895, 6.045], [7.409, 5.511, 11.903], [0.803, 4.053, 14.681], [1.92, 6.02, 6.85], [4.563, 8.34, 8.483], [7.732, 2.867, 11.835], [1.916, 9.595, 5.6], [3.105, 3.442, 12.247], [0.292, 7.362, 5.476], [4.387, 7.798, 11.549], [6.681, 4.065, 12.1], [8.717, 0.44, 6.177], [3.476, 9.358, 6.05], [0.119, 4.393, 5.893], [10.071, 3.192, 6.887], [9.295, 2.945, 11.446], [9.642, 1.796, 6.175], [0.574, 0.648, 8.675], [3.132, 8.644, 12.284], [2.471, 0.634, 11.984], [6.116, 3.911, 13.619], [8.234, 5.179, 7.789], [8.263, 9.395, 12.114], [5.866, 0.78, 7.678], [6.636, 5.906, 21.029], [1.222, 5.787, 17.081], [4.887, 7.019, 20.738], [2.942, 6.839, 16.93], [6.635, 4.533, 22.501], [4.965, 4.56, 18.33], [1.389, 3.242, 22.129], [3.18, 0.614, 15.204], [3.138, 4.533, 22.499], [6.696, 0.442, 18.908], [8.387, 8.492, 22.124], [3.078, 1.598, 17.098], [1.39, 9.748, 20.542], [6.527, 3.255, 18.807], [8.252, 4.597, 18.444], [10.133, 5.327, 18.926], [3.136, 5.906, 21.026], [3.136, 9.783, 22.501], [10.137, 0.659, 21.025], [10.137, 4.536, 22.501], [3.137, 2.092, 22.555], [6.637, 7.342, 22.554], [1.462, 9.414, 18.444], [1.388, 4.497, 20.545], [10.062, 7.08, 16.769], [1.435, 8.394, 16.543], [4.892, 6.163, 17.023], [6.551, 3.884, 16.391], [5.027, 0.828, 17.069], [8.385, 4.497, 20.546], [8.387, 3.242, 22.128], [10.176, 0.41, 18.912], [10.137, 2.094, 22.553], [3.136, 7.342, 22.551], [4.887, 1.771, 20.738], [10.137, 7.345, 22.552], [5.47, 8.806, 16.42], [10.384, 7.056, 14.811], [8.373, 8.391, 16.716], [8.385, 9.747, 20.541], [3.288, 8.41, 18.333], [10.204, 2.364, 12.613], [8.813, 2.964, 17.55], [3.171, 0.463, 18.835], [8.386, 7.022, 20.737], [3.035, 5.448, 18.815], [6.637, 5.841, 18.858], [6.872, 1.9, 17.346], [10.214, 8.348, 18.495], [3.93, 3.315, 17.25], [1.278, 5.81, 14.125], [6.637, 0.656, 21.028], [6.618, 1.748, 15.205], [8.426, 0.553, 17.022], [10.136, 9.785, 22.494], [1.388, 8.492, 22.125], [4.887, 9.744, 20.544], [1.388, 1.774, 20.738], [8.456, 9.591, 18.4], [10.25, 1.657, 17.25], [4.888, 4.495, 20.543], [6.638, 2.092, 22.554], [6.638, 9.783, 22.5], [4.888, 8.49, 22.127], [6.658, 8.444, 18.706], [8.387, 1.773, 20.737], [3.137, 0.656, 21.029], [6.686, 7.226, 17.152], [1.387, 7.022, 20.736], [5.001, 9.678, 18.336], [10.136, 5.908, 21.029], [4.888, 3.241, 22.127], [0.01, 1.393, 15.23], [5.334, 0.052, 14.798], [1.295, 10.091, 14.962], [8.368, 5.928, 16.918], [1.365, 0.334, 17.021], [10.117, 2.859, 14.265], [1.283, 2.927, 17.85], [2.882, 6.53, 14.99], [5.887, 8.279, 11.912], [1.324, 4.631, 18.547]]}, "structure_after_r2SCAN": {"cell_angstrom": [10.5, 10.5, 28.0], "elements": "O O Si O O O O O O Si Si Si Si O O Si O Si O O O Si Si O O Si O O Si O O O O Si O Si Si O O Si O O O O O O O O Si O O O Si O O O O Si Si Si Si O Si Si O O O O O Si O O Hf O O Hf O Hf Hf O O O Hf Hf O O Hf O Hf O Hf O O O Hf O Hf O O O O O Hf O O O O O O O O O O O O O O O O Hf O O Hf Hf O O O Hf O O Hf Hf O O O Hf O O Hf Hf O Hf Hf Hf O Dy Dy O O Al O O O Al", "tags": "1100100101001000111011101110101010011110011010010110010101100001001110102121212121212111222222121111122122221112111121111112112222112222122121221111111111", "positions_angstrom": [[9.395, 2.136, 9.955], [4.258, 8.396, 10.037], [0.344, 5.976, 6.372], [9.718, 9.804, 5.56], [3.953, 2.1, 10.186], [4.152, 6.838, 8.059], [7.251, 0.693, 5.445], [9.625, 4.52, 11.038], [0.529, 8.757, 7.679], [6.712, 9.735, 11.6], [0.458, 9.596, 9.051], [3.5, 6.407, 6.632], [3.014, 5.056, 11.481], [6.832, 5.11, 6.922], [0.654, 3.058, 8.104], [5.507, 4.121, 6.79], [6.818, 10.178, 9.998], [9.576, 8.736, 11.476], [8.026, 5.722, 9.317], [6.113, 8.684, 8.065], [1.404, 2.465, 10.48], [4.5, 3.585, 9.739], [8.641, 5.789, 10.84], [4.323, 5.068, 6.175], [0.504, 9.269, 12.285], [2.0, 9.622, 11.565], [1.668, 5.732, 12.012], [5.189, 3.599, 8.298], [0.378, 2.081, 9.336], [5.562, 2.706, 5.918], [3.251, 4.645, 9.907], [8.28, 10.356, 7.648], [6.002, 0.241, 12.606], [6.818, 10.139, 8.331], [4.544, 0.043, 5.528], [2.745, 2.165, 11.288], [6.944, 3.483, 14.772], [9.442, 7.129, 11.312], [9.684, 9.267, 9.952], [5.759, 1.071, 6.082], [3.595, 9.379, 7.679], [4.154, 6.246, 11.772], [5.528, 4.073, 10.863], [9.48, 6.137, 7.302], [8.5, 3.61, 14.455], [8.721, 3.647, 7.652], [3.735, 7.748, 5.67], [1.757, 9.315, 10.014], [0.486, 8.895, 6.045], [7.392, 5.594, 11.854], [0.764, 4.077, 14.47], [1.92, 6.02, 6.85], [4.563, 8.34, 8.483], [7.625, 2.945, 11.708], [1.916, 9.595, 5.6], [3.06, 3.507, 12.199], [0.292, 7.362, 5.476], [4.385, 7.828, 11.539], [6.62, 4.172, 12.017], [8.717, 0.44, 6.177], [3.476, 9.358, 6.05], [0.119, 4.393, 5.893], [10.071, 3.192, 6.887], [9.193, 2.96, 11.339], [9.642, 1.796, 6.175], [0.574, 0.648, 8.675], [3.137, 8.688, 12.272], [2.443, 0.665, 11.976], [6.05, 4.058, 13.531], [8.234, 5.179, 7.789], [8.26, 9.397, 12.108], [5.866, 0.78, 7.678], [6.643, 5.968, 20.76], [1.218, 5.854, 16.783], [4.894, 7.082, 20.469], [2.943, 6.911, 16.664], [6.642, 4.595, 22.232], [4.991, 4.639, 18.049], [1.396, 3.305, 21.86], [3.18, 0.718, 14.992], [3.145, 4.596, 22.231], [6.704, 0.495, 18.659], [8.395, 8.555, 21.856], [3.074, 1.692, 16.868], [1.397, 9.81, 20.273], [6.532, 3.325, 18.605], [8.252, 4.68, 18.173], [10.144, 5.412, 18.646], [3.143, 5.968, 20.757], [3.144, 9.845, 22.232], [10.144, 0.722, 20.756], [10.144, 4.598, 22.232], [3.144, 2.155, 22.286], [6.644, 7.405, 22.285], [1.466, 9.491, 18.186], [1.396, 4.559, 20.276], [10.056, 7.168, 16.51], [1.443, 8.483, 16.27], [4.895, 6.266, 16.762], [6.562, 4.052, 16.263], [5.016, 0.908, 16.87], [8.392, 4.56, 20.277], [8.395, 3.304, 21.859], [10.189, 0.468, 18.659], [10.144, 2.156, 22.284], [3.143, 7.404, 22.282], [4.894, 1.833, 20.469], [10.144, 7.408, 22.284], [5.464, 8.907, 16.166], [10.358, 7.124, 14.554], [8.378, 8.476, 16.449], [8.393, 9.809, 20.272], [3.29, 8.488, 18.068], [10.07, 2.306, 12.485], [8.811, 3.02, 17.338], [3.158, 0.532, 18.589], [8.394, 7.084, 20.468], [3.03, 5.524, 18.527], [6.647, 5.927, 18.588], [6.882, 1.963, 17.168], [10.222, 8.422, 18.23], [3.944, 3.399, 16.987], [1.25, 5.85, 13.966], [6.644, 0.719, 20.759], [6.575, 1.893, 15.059], [8.429, 0.622, 16.792], [10.144, 9.848, 22.225], [1.395, 8.555, 21.856], [4.894, 9.806, 20.275], [1.396, 1.836, 20.469], [8.457, 9.647, 18.141], [10.256, 1.728, 17.035], [4.895, 4.557, 20.274], [6.645, 2.155, 22.285], [6.645, 9.846, 22.231], [4.895, 8.552, 21.858], [6.654, 8.507, 18.434], [8.394, 1.836, 20.468], [3.144, 0.719, 20.76], [6.69, 7.301, 16.873], [1.394, 7.085, 20.467], [4.992, 9.737, 18.091], [10.143, 5.97, 20.76], [4.895, 3.304, 21.858], [-0.026, 1.448, 15.028], [5.31, 0.143, 14.649], [1.292, 10.199, 14.72], [8.382, 6.015, 16.655], [1.372, 0.418, 16.777], [10.052, 2.909, 14.094], [1.294, 3.006, 17.607], [2.896, 6.588, 14.734], [5.884, 8.304, 11.915], [1.326, 4.713, 18.272]]}, "notes_on_the_results": {"known_limit": "Where our DFT code holds a lanthanide's 4f shell in the core, it uses pslibrary's PAW files with an added f projector. That projector was set by agreement with VASP, so a repeat in VASP isn't wholly independent. "}, "run_times": ["melt and quench of 2 cells with the learned potential PET-MAD, 64 runs (154 atoms): 1,965 to 4,939 s each on 4 vCPUs (AMD EPYC, Intel Xeon).", "r²SCAN relaxation in our DFT code, 126 runs (154 atoms): 100 to 594 s each on 16 vCPUs (AMD EPYC, Intel Xeon).", "HSE06 single point in our DFT code, 4 runs (154 atoms): 413 to 609 s each on 16 vCPUs (AMD EPYC)."]}